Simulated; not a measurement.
{"formula": "MnB", "space_group": "Pnma", "property": "relaxed structure and ground state", "method": {"name": "RPBE", "program": "dft", "in_general": "The crystal is relaxed with density functional theory in a plane-wave PAW code, using RPBE, a GGA functional, with spin. DFT starts from a learned potential's guess (PET-MAD or PET-OMat) where that lies near the starting structure, and from the starting structure too where the guess goes far. A few collinear magnetic orders are tried wherever a moment survives, and the relaxation keeps the starting symmetry unless such an order lowers it. All this is at 0 K, for perfectly ordered crystals, without zero-point energy, spin–orbit coupling, a Hubbard U or long-range dispersion forces."}, "values": {"volume_Å3_per_atom": 8.52, "density_g_per_cm3": 6.4, "formation_energy_eV_per_atom": -0.495, "band_gap_eV": 0.0, "magnetic_order": "ferromagnetic", "net_spin_moment_μB_per_formula_unit": 1.92, "largest_atomic_spin_moment_μB": 1.9}, "structure": {"cell": {"a": 5.495, "b": 2.997, "c": 4.141}, "sites": [["Mn", "4c", 0.1754, 0.25, 0.1231], ["B", "4c", 0.0334, 0.25, 0.6149]], "relaxed_in": "RPBE", "starting_structure": "a measured one from the Crystallography Open Database", "before_relaxation": {"space_group": "Pnma", "cell": {"a": 5.563, "b": 2.977, "c": 4.147}, "sites": [["Mn", "4c", 0.1759, 0.25, 0.1208], ["B", "4c", 0.0341, 0.25, 0.6128]]}}, "measured": ["Measured at 300 K: a = 5.563 Å, b = 2.977 Å and c = 4.147 Å (Bocarsly et al., Chemistry of Materials, 2019; COD 4003013). The relaxed volume is 0.7% smaller. In the measured cell, the relaxed fractional coordinates put every atom within 0.01 Å of its measured place."], "notes_on_the_results": {"notes": ["Relaxed MnB: space group Pnma, 8 atoms in the primitive cell, 8.52 Å³ per atom, 6.40 g/cm³", "Neighbours: Mn has 7 B at 2.18 to 2.24 Å and 10 Mn at 2.65 to 3.00 Å. B has 2 B at 1.81 Å (112° apart) and 7 Mn at 2.18 to 2.24 Å.", "Formation energy: −0.495 eV per atom, from α-Mn (space group I-43m, taken as ferrimagnetic, unlike the real metal) and α-rhombohedral B (space group R-3m).", "Magnetism: ferromagnetic, with a net moment of 1.92 μB per formula unit (μ₀M = 1.312 T). The moments within atomic spheres, whose radii are about 0.4 of each atom's shortest bond and so grow with it, are Mn 1.90, B −0.07 μB.", "This is the lowest state found from 19 collinear starts. On the structure relaxed from parallel spins, rougher runs with fewer k-points give the states these energies in meV per Mn, by the share of Mn–Mn pairs that are opposed: parallel, 0; none at 2.65 Å, half at 2.68 Å and half at 2.94 Å, +82; 1/4 at 2.65 Å, half at 2.68 Å and 1/4 at 2.94 Å, +92; half at 2.65 Å, half at 2.68 Å and none at 2.94 Å, +109; all at 2.65 Å, none at 2.68 Å and all at 2.94 Å, +175. With each relaxed and with the full k-points, the best other state lies 76 meV per Mn higher. The list leaves out further states, from +148 up.", "Band gap (RPBE): none, so it is a metal. The density of states at the Fermi level, averaged over about 0.1 eV, is 0.41 per eV per atom. Its spin polarisation is 23%, in favour of the majority spin."]}, "run_times": {"this_calculation": ["RPBE single point, 17 runs: from 4 s (8 atoms, 450 k-points, light settings) to 13 s (8 atoms, 1,274 k-points, spin-polarised) on 4 vCPUs (AMD EPYC), summing to 2.1 min.", "RPBE single point, 11 runs (spin-polarised): from 4 s to 34 s (both of those: 16 atoms, 240 k-points, light settings) on 16 vCPUs, summing to 1.7 min.", "RPBE relaxation, 3 runs (spin-polarised): from 4 s (8 atoms, 540 k-points, 7 steps) to 11 s (16 atoms, 324 k-points, 6 steps) on 16 vCPUs (AMD EPYC), summing to 26 s.", "RPBE single point with band energies (8 atoms, 1,274 k-points, bands at 510 k-points, spin-polarised): 8 s on 16 vCPUs (AMD EPYC).", "Together these used 45 vCPU-minutes."]}}